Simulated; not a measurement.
{"formula": "Y8CP3Se3", "space_group": "R-3m", "property": "electric field gradients and quadrupole couplings", "method": {"name": "r²SCAN", "program": "dft", "known_error": "In our tests on 74 crystals, 83 quadrupole couplings of various elements lay typically 10% from the measured ones, and within 25% four times in five, though small ones can be far off."}, "notes": ["The gradients are for atoms at rest. Vzz is the tensor's principal value of largest size. A site's number counts its element's sites in the structure's order."], "caution": "Some of these results are doubtful; see the notes after them.", "values": {"sites": {"Y1": {"Vzz_1e21_V_per_m2": 0.69, "asymmetry": 0.0}, "Y2": {"Vzz_1e21_V_per_m2": 1.06, "asymmetry": 0.48}, "C": {"Vzz_1e21_V_per_m2": 0.13, "asymmetry": 0.0, "Vzz_axis": "along c"}, "P": {"Vzz_1e21_V_per_m2": 0.67, "asymmetry": 0.65}, "Se": {"Vzz_1e21_V_per_m2": 1.03, "asymmetry": 0.43}}}, "structure": {"cell": {"a": 7.934, "c": 19.87}, "sites": [["Y", "6c", 0, 0, 0.2571], ["Y", "18h", 0.155, 0.845, 0.0723], ["C", "3a", 0, 0, 0], ["P", "9e", 0.5, 0, 0], ["Se", "9d", 0.5, 0, 0.5]], "relaxed_in": "r²SCAN", "starting_structure": "a calculated one from the Alexandria database"}, "ground_state": {"method": "r²SCAN", "program": "dft", "energy_above_hull_meV_per_atom": 42, "magnetic_order": "none"}, "notes_on_the_results": {"notes": ["By Löwdin's projections, C's p orbital along the axis of Vzz holds 1.17 electrons, and the two across it 1.17 each on average. These counts move charge from anions to cations, so they compare only between sites with like neighbours, and to about 0.03 electron. In our tests an imbalance of under 0.2 electron followed the gradient poorly.", "At Y1, Y2, P and Se, a coarser mesh of k-points may change the gradient by up to a quarter, or by 0.04 × 10²¹ V/m² where it is small."]}, "run_times": {"this_property": ["r²SCAN single point with electric field gradients, 2 runs (15 atoms): 11 s (320 k-points) and 14 s (8×8×8 k-mesh) on 16 vCPUs (AMD EPYC).", "r²SCAN single point (15 atoms, 320 k-points): 14 s on 16 vCPUs (AMD EPYC).", "Together these used 10 vCPU-minutes."]}}